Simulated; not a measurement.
{"formula": "TiV2Al", "space_group": "P4/mmm", "property": "magnetic ordering temperature, exchange couplings and magnons", "method": {"name": "r²SCAN linear response, with a classical Monte Carlo", "program": "The DFT code and UppASD 6.0.2"}, "notes": ["The spins are turned slightly, with all the electrons free to relax, and the energy is mapped on E = −Σ J e·e over pairs of unit vectors, so a positive J favours parallel spins.", "The Curie–Weiss temperature is much rougher than an ordering temperature, and can have the wrong sign where couplings compete.", "A coupling's neighbours are the number of such pairs that an atom of its first site has, on average.", "The remaining notes are on the crystal's structure and ground state.", "r²SCAN can give a metal moments that are too large, or that the real one lacks, and can choose the wrong order."], "caution": "Some of these results are doubtful; see the notes after them.", "values": {"neel_temperature_K": 605, "mean_field_temperature_K": 859, "curie_weiss_temperature_K": -961, "model_keeps_the_order": true, "magnon_bandwidth_meV": 407, "fastest_magnon_speed_km_per_s": 120, "mean_spins_with_what_they_induce_μB": {"V": 1.49}, "chief_couplings": [{"pair": "V–V", "distance_Å": 2.66, "neighbours": 4, "spins": "opposed", "J_meV": -53.7}, {"pair": "V–V", "distance_Å": 3.76, "neighbours": 2, "spins": "parallel", "J_meV": -31.8}, {"pair": "V–V", "distance_Å": 3.76, "neighbours": 2, "spins": "parallel", "J_meV": -19.6}, {"pair": "V–V", "distance_Å": 4.27, "neighbours": 2, "spins": "parallel", "J_meV": 20.3}, {"pair": "V–V", "distance_Å": 5.32, "neighbours": 4, "spins": "parallel", "J_meV": 7.0}, {"pair": "V–V", "distance_Å": 5.69, "neighbours": 4, "spins": "parallel", "J_meV": -2.9}, {"pair": "V–V", "distance_Å": 5.69, "neighbours": 4, "spins": "parallel", "J_meV": 2.5}, {"pair": "V–V", "distance_Å": 5.95, "neighbours": 8, "spins": "opposed", "J_meV": -2.1}, {"pair": "V–V", "distance_Å": 7.53, "neighbours": 2, "spins": "parallel", "J_meV": -7.5}, {"pair": "V–V", "distance_Å": 7.53, "neighbours": 2, "spins": "parallel", "J_meV": 3.1}]}, "structure": {"cell": {"a": 3.764, "c": 4.272}, "sites": [["Ti", "1a", 0, 0, 0], ["V", "2e", 0, 0.5, 0.5], ["Al", "1c", 0.5, 0.5, 0]], "relaxed_in": "r²SCAN", "starting_structure": "a calculated one from the Alexandria database"}, "ground_state": {"method": "r²SCAN", "program": "dft", "energy_above_hull_meV_per_atom": 90, "magnetic_order": "antiferromagnetic"}, "notes_on_the_results": {"notes": ["The state that began with all its spins parallel has moments of quite other sizes, and lies 62 meV per spin above this order in r²SCAN, which is far less than in the model. So its spins don't follow the model, and none of these values can be relied on.", "In this calculation it is a metal.", "All of one atom's couplings add up to: V +222 meV. In such a sum each counts as positive where it favours this order. The model fades them out between 12 and 24 Å, and each sum is of the faded ones, though the chief couplings are given whole. In the model, parallel spins lie 235 meV per spin above this order, with the structure held.", "In the model this order is stable against every small turn, so no spiral, canting or other order lies lower.", "Couplings that oppose this order cancel 45% of those that favour it. The Monte Carlo's figure is sensitive to errors in that share.", "The magnons are from linear spin-wave theory without anisotropy. The higher magnons would be broadened by the electrons' spin flips.", "The response is on a k-mesh of 1,728 points, with a smearing of 0.1 eV.", "A metal's distant couplings converge slowly. In our test on 142 metals of up to 16 atoms, by the force theorem, a k-mesh 1.5 times as fine, with the couplings faded out by 36 Å, changed the mean-field temperature by a median 1%. It changed those stiffnesses and magnon speeds that we would give as values by a median 3%, and one in ten by over 14%, and it reversed the order's stability against small turns in 9 of the metals.", "The remaining notes are on the crystal's structure and ground state.", "Another structure of this formula, one built by analogy with a form of Mn₂TiAl, in space group Fm-3m, lies 52 meV per atom below the crystal."]}, "run_times": {"this_property": ["r²SCAN single point (4 atoms, 250 k-points, spin-polarised, light settings): 9 s on 4 vCPUs (Intel Xeon).", "r²SCAN single point with exchange couplings (4 atoms, 1,728 k-points, spin-polarised): 6.5 min on 4 vCPUs (Intel Xeon).", "UppASD, classical Heisenberg Monte Carlo temperature scan with the model's ground state and spin waves (2 spins and 1,902 couplings per cell, supercells of some thousands of spins): 6.8 min on 4 vCPUs (AMD EPYC).", "Together these used 54 vCPU-minutes."]}}